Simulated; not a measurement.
{"formula": "Fr2NpO4", "space_group": "I4/mmm", "property": "magnetic ground state among collinear orders", "method": {"name": "r²SCAN", "program": "dft", "known_error": "On compounds of Ce, Yb and the actinides in our tests, it told rightly whether a magnet has a net moment or is an antiferromagnet in 29 of 41, and gave moments to 30 of 43 that have no magnetic order."}, "notes": ["The moments are spins alone, and a site's is that within a sphere whose radius is about 0.4 of its atom's shortest bond.", "A label such as O2 counts that element's sites, in the structure's order.", "The values with spin–orbit coupling rest on a further run, with no atom moved and the spins started along c. All the others leave it out. A small change in an actinide's spin doesn't show that the coupling matters little.", "Nearly all the compounds of Fr from which the hull is built are copies of like elements' compounds, so a missing competing phase is likelier than usual.", "A partly filled 5f shell has several states in r²SCAN, and a calculation can end in one that is up to 0.1 eV per atom above the lowest, with another gap and another ranking of the magnetic orders.", "The moments on neptunium are the spins alone, without the orbital moment, which opposes the spin and is usually as large or larger. The real moments on neptunium, and their order, may be quite different, or they may vanish.", "r²SCAN puts the filled 5f levels of neptunium too high and the empty ones too low, so the real gap may be much wider than r²SCAN's, as it was by 1.5 to 2 eV in our tests of three dioxides.", "With spin–orbit coupling a gap in r²SCAN is usually too narrow, so it needn't be nearer the real one than the gap without."], "caution": "Some of these results are doubtful; see the notes after them.", "values": {"magnetic_order": "antiferromagnetic", "kind_of_order_is_decided_in_this_method": true, "net_moment_μB_per_formula_unit": 0.0, "site_moments_μB": {"Np": [0.93, -0.93], "O2": [0.04, -0.04]}, "with_spin_orbit": {"sizes_of_spin_moments_μB": {"Np": 0.88}}, "without_it_on_the_same_k_points": {"sizes_of_spin_moments_μB": {"Np": 0.93}}, "list_of_orders": [{"order": "the ground state's order (spins opposed in all of the Np–Np pairs at 4.39 Å and half at 8.38 Å)", "energy_meV_per_magnetic_atom": -11.9}, {"order": "spins opposed in half of the Np–Np pairs at 4.39 Å and half at 8.38 Å", "energy_meV_per_magnetic_atom": -5.8}, {"order": "spins opposed in none of the Np–Np pairs at 4.39 Å and all at 8.38 Å", "energy_meV_per_magnetic_atom": 0.0}, {"order": "parallel spins", "energy_meV_per_magnetic_atom": 0}]}, "structure": {"cell": {"a": 4.394, "c": 15.556}, "sites": [["Fr", "4e", 0, 0, 0.3456], ["Np", "2a", 0, 0, 0], ["O", "4c", 0, 0.5, 0], ["O", "4e", 0, 0, 0.1217]], "relaxed_in": "r²SCAN", "starting_structure": "a guess, made by putting other elements into another crystal's structure, with its cell estimated from like compounds, by learned potentials and a fit to DFT's volumes"}, "ground_state": {"method": "r²SCAN", "program": "dft", "energy_above_hull_meV_per_atom": 0}, "notes_on_the_results": {"notes": ["By their coarse meshes of k-points, the list's energies can be several meV off.", "Spins are opposed in all of the Np–Np pairs at 4.39 Å and in none at 6.21 Å. The spins form alternating (110) layers, 3.1 Å apart. The pairs that O bridges at over 140° are Np–O–Np at 4.39 Å (180°), all opposed.", "This is the lowest state found from five collinear starts. The list's distances and energies, per Np, are from rougher runs with fewer k-points, on the structure relaxed from parallel spins. With the full k-points, and relaxed only where that promised a gain, this state lies 11.9 meV per Np below parallel spins. Relaxing this order promised next to no gain, so its structure is the one to which the parallel start relaxed. The list leaves out the state without moments, which lies at +648."]}}